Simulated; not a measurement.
{"formula": "LiNbS2", "space_group": "P6_3/mmc", "property": "Seebeck coefficient against doping and temperature", "of": {"carriers": "electrons"}, "method": {"name": "Boltzmann equation at a constant relaxation time, on HSE06's bands with spin–orbit coupling, as our own script fitted them to its levels and r²SCAN's", "program": "The DFT code and BoltzTraP2 26.3.1", "known_error": "In our tests on 16 doped crystals with gaps under 1 eV in r²SCAN, it missed 66 measured coefficients by 20 μV/K in the median, and nine in ten by under 70. Our checks add no k-points between the lines that a note describes, so a value can occasionally be off by several times what they show, above all where many bands cross near an edge, as in a supercell."}, "notes": ["Each mass is that of one parabolic band with as many electrons and the same conductivity or Seebeck coefficient.", "The values without an axis are for grains of all orientations side by side.", "While one sign of carrier conducts, the coefficient depends on how the relaxation time changes with energy, and not on its length. The second set of values has scattering in proportion to the density of states, which in doped crystals missed measurements by more, nearly always falling short, and sometimes had the wrong sign.", "Doping only moves the Fermi level in the static crystal's bands, which is crude at 10²¹ per cm³. Phonon drag and polarons are left out, and whether the crystal can be so doped or so heated isn't calculated."], "caution": "Some of these results are doubtful; see the notes after them.", "structure": {"cell": {"a": 3.371, "c": 12.891}, "sites": [["Li", "2a", 0, 0, 0], ["Nb", "2b", 0, 0, 0.25], ["S", "4f", "1/3", "2/3", 0.1281]], "relaxed_in": "r²SCAN", "starting_structure": "a measured one from the Crystallography Open Database"}, "values": {"net_doping_per_cm3": [1e+18, 1e+19, 1e+20, 1e+21], "seebeck_coefficient_microvolt_per_K": {"300 K": [-572, -375, -188, -60], "600 K": [-668, -471, -277, -114], "900 K": [-708, -530, -334, -157]}, "seebeck_coefficient_with_scattering_by_density_of_states_microvolt_per_K": {"300 K": [-522, -325, -141, -22], "600 K": [-608, -410, -217, -57], "900 K": [-541, -461, -267, -92]}, "seebeck_coefficient_by_axis_microvolt_per_K": {"a": {"300 K": [-571, -374, -186, -59], "600 K": [-667, -469, -275, -115], "900 K": [-706, -532, -336, -162]}, "c": {"300 K": [-573, -376, -189, -62], "600 K": [-670, -472, -278, -114], "900 K": [-711, -527, -331, -150]}}, "conductivity_over_relaxation_time_1e18_per_ohm_m_s": {"300 K": [0.05, 0.5, 4.9, 41], "600 K": [0.045, 0.45, 4.4, 39], "900 K": [0.041, 0.4, 4.0, 36]}, "conductivity_over_relaxation_time_by_axis_1e18_per_ohm_m_s": {"a": {"300 K": [0.043, 0.43, 4.2, 35], "600 K": [0.039, 0.39, 3.8, 33], "900 K": [0.035, 0.35, 3.4, 31]}, "c": {"300 K": [0.063, 0.63, 6.2, 54], "600 K": [0.058, 0.58, 5.7, 51], "900 K": [0.052, 0.51, 5.1, 46]}}, "undoped_seebeck_coefficient_microvolt_per_K": {"600 K": -26, "900 K": -8}, "undoped_seebeck_coefficient_with_scattering_by_density_of_states_microvolt_per_K": {"600 K": 769, "900 K": 541}, "undoped_seebeck_coefficient_by_axis_microvolt_per_K": {"a": {"600 K": 83, "900 K": 70}, "c": {"600 K": -216, "900 K": null}}, "undoped_conductivity_over_relaxation_time_1e18_per_ohm_m_s": {"600 K": 0.00012, "900 K": 0.0087}, "undoped_conductivity_over_relaxation_time_by_axis_1e18_per_ohm_m_s": {"a": {"600 K": 0.00012, "900 K": 0.0083}, "c": {"600 K": 0.00013, "900 K": 0.0095}}, "undoped_carriers_of_each_sign_per_cm3": {"600 K": 1300000000000000.0, "900 K": 9.9e+16}, "fermi_level_above_the_conduction_band_bottom_eV": {"300 K": [-0.11, -0.05, 0.02, 0.17], "600 K": [-0.27, -0.15, -0.03, 0.15], "900 K": [-0.46, -0.29, -0.1, 0.12]}, "conductivity_mass_in_electron_masses": {"300 K": [0.57, 0.57, 0.58, 0.68], "600 K": [0.62, 0.63, 0.64, 0.73], "900 K": [0.7, 0.7, 0.71, 0.79]}, "seebeck_mass_in_electron_masses": {"300 K": [1.8, 1.8, 1.9, 2.0], "600 K": [1.9, 1.9, 2.0, 2.1], "900 K": [2.1, 2.1, 2.1, 2.2]}, "highest_power_factor_over_relaxation_time_1e10_W_per_m_K2_s": {"300 K": 18, "600 K": 51, "900 K": 87}, "doping_at_that_power_factor_per_cm3": {"300 K": 2e+20, "600 K": 7e+20, "900 K": 1e+21}, "seebeck_coefficient_at_that_power_factor_microvolt_per_K": {"300 K": -132, "600 K": -134, "900 K": -157}, "gap_of_these_bands_eV": 1.14}, "ground_state": {"method": "r²SCAN", "program": "dft", "energy_above_hull_meV_per_atom": 0, "magnetic_order": "none"}, "notes_on_the_results": {"notes": ["The bands are r²SCAN's, corrected by a fit to HSE06's own levels at 50 k-points. Near the edges the fit misses a point that is left out of it by about 1 meV, on average.", "The bands have a gap of 1.14 eV, against a gap of 0.82 eV in r²SCAN with spin–orbit coupling.", "The sums count the calculated bands' states within 1.2 eV of the band edges, with BoltzTraP2's limit on the Fermi function's argument (fd._FD_XMAX) set to 60. For the second set, our script finds the mean squared velocity at each energy in bins of 0.005 meV, on up to eight randomly shifted k-meshes.", "BoltzTraP2 interpolated the bands from 347 k-points that symmetry leaves distinct, and misses further points near the edges by about 1 meV. The crystal's lattice planes lie up to 12.9 Å apart, so each k-point near a band edge was put on a line of 12 across the zone, at right angles to those planes. As a check, the sums were repeated with lines of half as many, and with a Fourier series that is smoother from one line to the next, each time with other random shifts. That changes the given tables of Seebeck coefficients and conductivities by 5% or less, with a coefficient's size taken as at least 86 μV/K and at most 500. Any that it changes by over 5%, or doesn't give, is null, as is an axis's coefficient wherever its conductivity is. So is any mass or power factor that rests on one, or itself changes by over 10%, or whose best doping isn't settled.", "The undoped crystal's own electrons and holes change the coefficient by 10 μV/K or more up to 10¹⁸ per cm³ at 900 K, and the second set's often at heavier doping and lower temperature too. Those values hang on the gap, and on giving electrons and holes the same relaxation time.", "The undoped values hang on the gap, and the coefficient above all on the assumption that electrons and holes have the same relaxation time. At 600 and 900 K the two sets disagree even in its sign, so the bands alone don't settle it. At 600 and 900 K they hold only for a perfect crystal, since a real one's defects can outnumber so few carriers. At 300 K so few carriers cross the gap that they aren't given.", "The highest power factor is sought among the dopings of 10¹⁷ to 10²¹ per cm³ that give the coefficient the carriers' own sign, and leave the Fermi level within 0.5 eV of the gap. At 900 K it is still rising at one of those limits.", "The remaining notes are on the crystal's structure and ground state.", "At its size, the gap in r²SCAN is typically 20 to 40% too narrow, by our tests, and can be under half the real one."]}, "run_times": {"this_property": ["r²SCAN+SOC single point with band energies, 5 runs (8 atoms, 243 k-points): from 6 s (bands at 17 k-points) to 12 s (bands at 104 k-points) on 16 vCPUs (AMD EPYC), summing to 39 s.", "Gaussian-process model of a hybrid's correction to the bands, 3 runs: 1 to 2 s each on 4 vCPUs (AMD EPYC), summing to 4 s.", "HSE06+SOC single point with band energies, 2 runs (8 atoms, 72 k-points, light settings): 56 s (bands at 20 k-points) and 58 s (bands at 16 k-points) on 16 vCPUs (AMD EPYC).", "r²SCAN+SOC single point with band energies, 2 runs (8 atoms, 243 k-points): 12 s (bands at 115 k-points) and 12 s (bands at 114 k-points) on 16 vCPUs (Intel Xeon).", "BoltzTraP2, band interpolation and Boltzmann transport, 3 runs (8 atoms, 9 bands): from 17 s (248 irreducible k-points) to 20 s (347 irreducible k-points) on 4 vCPUs (AMD EPYC), summing to 55 s.", "Together these used 51 vCPU-minutes."]}}